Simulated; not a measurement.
{"formula": "BeP2", "space_group": "C2/c", "property": "point defect", "of": {"defect": "Se on P's site", "site": ["P", "8f", 0.1659, 0.064, 0.9158]}, "method": {"name": "r²SCAN supercell at one k-point, searched from several starting structures in PBEsol, corrected for its size, and set against HSE06's band edges", "program": "VASP 6.6.1, with our DFT code for the band edges and the permittivity, and pydefect 0.10.1 for the correction", "known_error": "Twenty donors' levels were 0.15 eV from measured ones on average, but the seven deeper than 0.1 eV were 0.4 off and the worst 1.4; formation energies were 0.5 eV off for Schottky and Frenkel pairs, nearly all in halides, and a like calculation of neutral oxygen vacancies was 0.8 eV off."}, "caution": "Some of these results are doubtful; see the notes after them.", "structure": {"cell": {"a": 10.041, "b": 10.04, "c": 7.923, "beta": 108.42}, "sites": [["Be", "8f", 0.0835, 0.1864, 0.0765], ["Be", "8f", 0.1703, 0.4394, 0.4269], ["P", "4e", 0, 0.067, 0.25], ["P", "4e", 0, 0.5578, 0.25], ["P", "8f", 0.0807, 0.312, 0.5796], ["P", "8f", 0.1659, 0.064, 0.9158], ["P", "8f", 0.2462, 0.3122, 0.2531]], "relaxed_in": "r²SCAN", "starting_structure": "a calculated one from the Materials Project"}, "values": {"host_band_gap_eV": 1.55, "stable_charges": [1, 0], "transition_levels": [{"charges": "+1/0", "above_valence_band_eV": 1.07, "below_conduction_band_eV": 0.48}], "formation_energy_with_fermi_level_at_valence_band_top_eV": {"+1": 0.77, "0": 1.84, "-1": 3.6}, "formation_energy_with_fermi_level_in_mid_gap_eV": 1.54, "growth_for_these_energies": {"favours_the_defect": "most", "chemical_potentials_from_elements_at_0_K_eV": {"Se": -0.68, "P": 0.0}, "in_equilibrium_with": ["elemental P", "solid BeSe from the Materials Project"]}, "unpaired_electrons": {"+1": 0, "0": 1}, "capture_of_a_carrier": {"charge_before": 0, "captures": "hole", "zero_phonon_line_eV": 1.07, "relaxation_energy_eV": 0.15, "mean_phonon_energy_meV": 38, "huang_rhys_factor": 4.1, "classical_barrier_to_nonradiative_capture_eV": 1.36, "emission_peak_if_radiative_eV": 0.92, "emission_width_at_300_K_eV": 0.23}}, "ground_state": {"method": "r²SCAN", "program": "our DFT code", "energy_above_hull_meV_per_atom": 0, "magnetic_order": "none"}, "notes_on_the_results": {"notes": ["Charges from +1 to −1 were calculated, in a supercell of 72 atoms whose images lie 10.0 Å apart. There, at one mean-value k-point, away from Γ, VASP relaxed twelve defect structures with PBEsol, and then, with r²SCAN, the best at each charge that the defect held. A relaxation stops, often at its first step in the second functional, once it is predicted to gain under 4 meV more in the first or 8 meV in the second, and that gain is counted. One that runs out of steps may have up to 50 meV left. The size correction (after Kumagai and Oba) uses a static permittivity of 9.2 to 9.4 by axis. Of three sites it is on the one that is lowest at a charge of +1, by 0.00 and 0.04 eV in PBEsol. Its other charges were started only there, and on another site its levels may differ. Of the five sites that P has, only three were calculated.", "Aligned by the mean electrostatic potential, HSE06's valence-band top lies 0.36 eV below r²SCAN's, and its conduction-band bottom 0.12 eV above r²SCAN's, whose gap is 1.07 eV with the supercell's settings. Unless it is said below, a deep level stays put while those edges move, so its depth changes by that edge's shift.", "No negative state was found to be stable in the gap (though the crossing (0/−1) lies only 0.21 eV inside the conduction band).", "At a charge of +1, it has 2 Be at 2.22 Å and 2 P at 2.34 Å, where P had 2 Be at 2.12 Å and 2 P at 2.20 Å. At a charge of 0, with one unpaired electron and 64% of the atoms' spin on two P and one Se, it has 2 Be at 2.22 Å and 2 P at 2.41 Å, where P had 2 Be at 2.12 Å and 2 P at 2.20 Å.", "At a charge of 0 the defect can capture a hole from the valence-band top, which frees 1.07 eV. The atoms then move, by 1.4 amu^½ Å in mass-weighted distance, and give 0.15 eV to phonons, so the emission peaks at 0.92 eV. By the forces that set off that motion, the phonons' mean energy is 38 meV, and so the Huang–Rhys factor is 4.1. That makes the band 0.18 eV wide at half its height in the cold, and 0.23 eV at 300 K. The two states' parabolas cross 1.4 eV up, which is the classical barrier to capture without light. Any error in HSE06's gap passes into these energies. Stiff modes rule the phonons' mean energy, so the Huang–Rhys factor is a lower bound. In our tests in GaN, this method's emission peaks were 0.15 to 0.9 eV too low.", "At a charge of −1, where it isn't stable, the last carriers may be the band's own, which only so small a cell holds near the defect. Only the nearest neighbours are listed, so longer bonds may be left out.", "The remaining notes are on the crystal's structure and ground state.", "At its size, the gap in r²SCAN is typically 20 to 40% too narrow, by our tests, and can be under half the real one."]}, "run_times": {"this_property": ["Our DFT code, r²SCAN single point (24 atoms, 32 k-points): 19 s on 4 vCPUs (Intel Xeon).", "Our DFT code, HSE06 single point with band energies (24 atoms, 45 k-points, bands at 4 k-points): 2.4 min on 16 vCPUs (AMD EPYC).", "Our DFT code, r²SCAN single point with band energies (24 atoms, 48 k-points, bands at 4 k-points): 22 s on 4 vCPUs (Intel Xeon).", "Our DFT code, r²SCAN DFPT Γ-point phonons, permittivity and Born charges with their ground state (24 atoms, 60 k-points, further k-points of its own for the field's response): 52 s on 16 vCPUs (AMD EPYC).", "pydefect, finite-size charge corrections, 13 runs: 2 to 3 s each on 4 vCPUs (AMD EPYC), summing to 29 s.", "Its runs, timed or not, include those on the perfect crystal, and any on an element, but not those behind its hull of competing phases."]}}